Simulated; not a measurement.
{"formula": "PuI3", "space_group": "Cmcm", "property": "magnetic ordering temperature, exchange couplings and magnons", "method": {"name": "r²SCAN+rVV10 fit to collinear orders' energies, with a classical Monte Carlo", "program": "The DFT code and UppASD 6.0.2", "known_error": "Our tests had too few crystals with such spins to give its error."}, "notes": ["These values belong to the calculated collinear order, which may well not be the real one, and another order would have others.", "The couplings are from the energies of collinear orders, with the relaxed crystal held. 15 runs were made, in cells of up to 32 atoms. The k-meshes have 16 to 81 points. The order's distortion, which is averaged out of the structure, is left out of these runs too. It lowers the calculated order, so the model can understate that order's stability and its ordering temperature.", "The Curie–Weiss temperature is much rougher than an ordering temperature, and can have the wrong sign where couplings compete.", "With the same couplings, quantum spins S would have mean-field and Curie–Weiss temperatures (S + 1)/S times as large as these classical ones.", "The remaining notes are on the crystal's structure and ground state.", "A partly filled 5f shell has several states in r²SCAN, and a calculation can end in one that is up to 0.1 eV per atom above the lowest, with another gap and another ranking of the magnetic orders.", "r²SCAN puts the filled 5f levels of plutonium too high and the empty ones too low, so the real gap may be much wider than r²SCAN's, as it was by 1.5 to 2 eV in our tests of three dioxides.", "r²SCAN+rVV10 can choose the wrong magnetic order, or give one to a crystal that really has none."], "caution": "Some of these results are doubtful; see the notes after them.", "structure": {"cell": {"a": 4.278, "b": 14.075, "c": 9.952}, "sites": [["Pu", "4c", 0, 0.2403, 0.25], ["I", "4c", 0, 0.5793, 0.25], ["I", "8f", 0, 0.1463, 0.567]], "relaxed_in": "r²SCAN+rVV10", "starting_structure": "a calculated one from the Materials Project"}, "values": {"curie_temperature_K": null}, "ground_state": {"method": "r²SCAN+rVV10", "program": "dft", "energy_above_hull_meV_per_atom": 0, "magnetic_order": "ferromagnetic", "kind_of_order_is_decided_in_this_method": false}, "notes_on_the_results": {"notes": ["The fit is too poor for any of the figures below to be given as a value. Such a misfit comes from couplings of more than two spins, from orbitals that are filled differently in different orders, or from longer couplings than could be fitted.", "They are fitted to E = −Σ J e·e over pairs of unit vectors, so a positive J favours parallel spins. There are 6 couplings, out to 8.6 Å, which take in those of longer bonds. Of the couplings, 5 are too small to tell from none, and taken as none. The fit misses the energies by 15 meV per spin, where those energies span 47 meV per spin. The spins are Pu 5.0 μB, by the orders' net moments. Spin–orbit coupling is left out, and the functional describes the f moments of Pu badly, so what follows may be far from the truth.", "The chief couplings in meV, each with the first atom's number of such neighbours: Pu–Pu −5.06 (2 at 8.40 Å).", "All of one atom's couplings add up to: Pu −10.1 meV.", "Cooled in UppASD, the model ends in a spiral or canted state, 10 meV per spin below this order. In that state the Pu–Pu pairs at 8.40 Å that are parallel in this order have a mean cosine of −1.00. The gain is under twice what the fit misses its own energies by, so it doesn't show which state is really lower.", "In a classical Monte Carlo (UppASD) the cooled state orders at 1.2 K, against 39 K in mean field. That state isn't the collinear order that was calculated. Its couplings of over a twentieth of the strongest join the spins only into chains. The Monte Carlo's figure then rests on what little holds the order together, and on the shape of the sample that was simulated, so it isn't given as a value. Whether and where the real crystal orders would also depend on quantum fluctuations and on the anisotropy, which is left out. The Curie–Weiss temperature is −39 K.", "The remaining notes are on the crystal's structure and ground state.", "The ground state's moments on plutonium are the spins alone, without the orbital moments that spin–orbit coupling brings. The real moments on plutonium, and their order, may be quite different, or they may vanish.", "The magnetic order is undecided, since an order that lay near or below parallel spins in rougher runs has no final run on this structure.", "A distortion to a lower symmetry strains the crystal by up to 0.5% and shifts atoms by up to 0.02 Å, which is averaged out in the structure that is given."]}, "run_times": {"this_property": ["r²SCAN+rVV10 single point, 2 runs (8 atoms, 81 k-points, spin-polarised): 64 to 98 s each on 4 vCPUs (AMD EPYC).", "r²SCAN+rVV10 single point, 13 runs (spin-polarised): from 35 s (16 atoms, 36 k-points) to 33 min (32 atoms, 24 k-points) on 16 vCPUs (AMD EPYC), summing to 66 min.", "UppASD, classical Heisenberg Monte Carlo temperature scan with the model's ground state (4 spins and 4 couplings per cell, supercells of some thousands of spins): 60 s on 16 vCPUs (AMD EPYC).", "Together these used 18 vCPU-hours."]}}